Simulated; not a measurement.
{"formula": "Y2Ni2Pt5Cu", "space_group": "P4/mbm", "property": "plasma frequency and Fermi velocity", "method": {"name": "r²SCAN", "program": "The DFT code and BoltzTraP2 26.3.1", "known_error": "In our tests on 28 metals, its plasma frequencies missed the measured ones by 13% in the median and were mostly too high, most of all in the magnets Fe and FeSn, at 1.7 and 2.6 times the measured."}, "notes": ["BoltzTraP2 interpolated the bands from 2849 irreducible k-points. The sums over the Fermi surface are at 300 K, without spin–orbit coupling. The plasma frequency is Drude's, unscreened. All electrons are taken to have one mean free path λ, which isn't calculated. Correlations that make electrons heavier are left out.", "These are the figures of the magnetic order that is given, and can change much with that order.", "The remaining notes are on the crystal's structure and ground state.", "r²SCAN can give a metal moments that are too large, or that the real one lacks, and can choose the wrong order."], "values": {"plasma_frequency_eV": 2.92, "rms_fermi_velocity_1e5_m_per_s": 3.23, "resistivity_times_mean_free_path_1e-16_ohm_m2": 20.5, "lowest_plasma_frequency_eV": 2.74, "highest_plasma_frequency_eV": 3.23, "resistivity_times_mean_free_path_along_best_axis_1e-16_ohm_m2": 17.1, "resistivity_times_mean_free_path_along_worst_axis_1e-16_ohm_m2": 22.8, "spin_polarisation_of_current_percent": -5}, "structure": {"cell": {"a": 9.114, "c": 3.883}, "sites": [["Y", "4g", 0.1761, 0.6761, 0], ["Ni", "4g", 0.3764, 0.8764, 0], ["Pt", "2c", 0, 0.5, 0.5], ["Pt", "8j", 0.0655, 0.2033, 0.5], ["Cu", "2a", 0, 0, 0]], "relaxed_in": "r²SCAN", "starting_structure": "a calculated one from the Alexandria database"}, "ground_state": {"method": "r²SCAN", "program": "dft", "energy_above_hull_meV_per_atom": 37, "magnetic_order": "ferromagnetic"}, "notes_on_the_results": {"notes": ["The plasma frequency is 2.74 eV in the ab plane and 3.23 along c, with a root mean square of 2.92.", "The resistivity times λ is 22.8 × 10⁻¹⁶ Ω m² in the ab plane and 17.1 along c, with a harmonic mean of 20.5.", "The mean plasma frequency is 2.01 eV for the majority spin and 2.11 eV for the minority spin, which add in squares. In these sums the two spins have 0.14 and 0.36 states per eV and atom, with root-mean-square velocities of 4.17 and 2.77 × 10⁵ m/s. With one relaxation time, the current's spin polarisation is 5%, in favour of the minority spin."]}, "run_times": {"this_property": ["r²SCAN single point with band energies, 31 runs (20 atoms, 288 k-points, spin-polarised): from 33 s (bands at 78 k-points) to 4.6 min (bands at 259 k-points) on 16 vCPUs, summing to 74 min.", "BoltzTraP2, band interpolation and Boltzmann transport, 6 runs (20 atoms, 24 bands): from 3 s (36 irreducible k-points) to 62 s (2,849 irreducible k-points) on 4 vCPUs (AMD EPYC), summing to 93 s.", "Together these used 20 vCPU-hours."]}}